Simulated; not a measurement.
{"material": "amorphous SiO₂/largely crystalline HfO₂ with an oxide layer of 50% Ca and 50% V", "family": "dipole layers between amorphous silica and largely crystalline hafnia", "design": {"dopant": "V", "codopant": "Ca", "share": 50}, "added_cations_1e14_per_cm2": {"Ca": 3.63, "V": 3.63}, "method": "Learned potentials made this structure. NEP89 quenched the two films, and PET-MAD relaxed them, and then, with every mass set to 25 u, melted the middle of the stack at 5000 K, held it at 3200 K for 4.5 ps, cooled it to 1400 K in 9 ps and then to 100 K, and relaxed it. r²SCAN at 500 eV (PAW, Γ point, dipole correction) then relaxed it for up to 12 steps, towards 0.12 eV/Å. Atoms tagged 0 stayed where the potentials put them, and those tagged 2 moved as one body. The undoped stacks' and crystalline oxides' values were calculated beforehand in the DFT code, with the same PAW files. A threshold shift is the vacuum step of a blank, which is the same stack with a layer of HfO₂, less this stack's.", "check_against_measurements": "This method missed its check: for six elements, differences between mean shifts were 0.32 V off, where 0.25 was allowed and predicting no change gives 0.44. That supports a large change's direction, and not its size. The other quantities are unchecked. No measured shift was compared for Ca. No measured shift was compared for V.", "limits": "There is no silicon channel, gate metal or fixed charge, and the layer was put at the interface by hand. The potentials have no explicit long-range electrostatics. PET-MAD's energies favour large dipoles more than r²SCAN's do, so it probably exaggerates differences between layers. The slab's free faces can set its gap. The melt's height is fixed by an assumed volume for each oxide, which the added thickness mostly repeats.", "note": "This is one small glass. Its step scatters from glass to glass by 0.6 to 1.2 V, depending on the layer, so only the mean of many is a prediction. A state's shares are as the DFT code divides it among the atoms, and another division would give other shares.", "zero_of_the_shifts": "The blank only adds HfO₂ to HfO₂, which should shift nothing, yet its vacuum step lies 0.26 ± 0.05 V from that of the stack with no layer, for an unknown cause. So the zero of these shifts is unsure by about that much, and those from the blank were mostly more negative than the measured ones.", "threshold_shift_of_all_cells_V": {"mean": -0.454, "standard_error": 0.074, "cells": 126, "mean_from_the_stack_with_no_layer": -0.197}, "r2SCAN": {"vacuum_step_hafnia_less_silica_eV": -0.539, "slab_gap_eV": 1.669, "highest_filled_state_shares": {"Si": 0.01, "O": 0.94, "Hf": 0.04, "Ca": 0.01, "V": 0.0}, "lowest_empty_state_shares": {"Si": 0.01, "O": 0.3, "Hf": 0.01, "Ca": 0.0, "V": 0.68}, "threshold_shift_V": -1.327, "largest_force_left_eV_per_angstrom": 0.097, "dopants": {"Ca": {"effective_coordination_number": 4.96, "oxygen_bond_angstrom": 2.364, "share_of_its_oxygens_on_Si": 0.38, "share_of_its_oxygens_on_Hf": 0.71}, "V": {"effective_coordination_number": 3.88, "oxygen_bond_angstrom": 1.717, "share_of_its_oxygens_on_Si": 0.18, "share_of_its_oxygens_on_Hf": 0.76}}, "Si_O_Si_bridges": 40, "oxygens_on_one_Si": 16, "O_O_bonds": 0}, "structure_from_the_learned_potentials": {"cell_angstrom": [10.5, 10.5, 29.0], "elements": "Si O O O O Si O Si O O O O O O O O Si O O O O Si Si O Si Si Si Si O O O O O O O O O Si O O O Si Si O O O Si O Si Si Si Si O O Si O O O O O O O Si Si O O Si Si O Si O O O O O O O Hf O O O O O O Hf Hf Hf Hf Hf Hf Hf O O Hf Hf Hf Hf Hf Hf Hf Hf Hf Hf O O O O O Hf O O O Hf O O Hf O O O O O O O O O O O O O Hf O O Hf O O O O O Hf O O O O O Ca Ca O O O O Ca O V O O O V V O Ca O O O O V O", "tags": "0000011001100101111111111000100010000001101111100111010010010100111111102211121211121211122221211111122122122111212211122212221222112222111221121111111111111111111111", "positions_angstrom": [[9.438, 1.567, 7.194], [3.667, 6.087, 7.354], [10.252, 8.343, 5.574], [7.912, 2.169, 7.347], [0.241, 3.894, 8.475], [9.42, 7.559, 14.375], [7.008, 0.51, 14.722], [0.986, 3.529, 7.102], [6.335, 0.138, 7.109], [6.881, 5.619, 11.27], [6.862, 2.72, 11.281], [3.45, 8.221, 8.877], [4.907, 9.695, 5.217], [1.765, 2.211, 10.227], [9.073, 8.654, 8.073], [8.032, 9.107, 16.493], [0.454, 7.938, 11.862], [5.586, 3.95, 9.726], [0.015, 4.915, 10.985], [2.598, 3.411, 12.522], [3.438, 7.814, 13.561], [6.301, 6.984, 10.551], [7.349, 9.451, 15.056], [10.19, 6.995, 13.01], [9.88, 4.798, 9.54], [6.342, 1.71, 7.464], [2.511, 9.424, 8.287], [1.383, 8.343, 5.777], [8.561, 8.913, 14.015], [2.467, 2.821, 7.224], [5.47, 8.047, 7.157], [5.261, 2.635, 6.648], [6.123, 8.351, 15.118], [9.355, 0.16, 6.414], [1.267, 4.969, 6.428], [10.402, 2.577, 6.338], [9.43, 6.233, 8.814], [3.481, 10.419, 5.629], [10.253, 1.352, 8.588], [1.73, 10.247, 9.422], [5.451, 6.518, 9.257], [2.72, 5.62, 6.107], [2.691, 2.128, 11.572], [8.388, 4.071, 9.662], [5.89, 1.518, 9.031], [8.227, 6.504, 14.828], [0.904, 7.339, 16.957], [7.583, 8.795, 5.828], [6.082, 9.27, 6.293], [5.508, 2.414, 10.288], [2.478, 3.588, 16.209], [9.055, 7.697, 9.365], [2.229, 6.995, 5.343], [10.344, 0.688, 11.095], [9.071, 9.065, 6.484], [2.196, 9.582, 5.058], [0.611, 8.641, 17.892], [1.453, 8.596, 7.383], [3.56, 4.339, 5.441], [7.582, 7.834, 10.071], [3.37, 10.364, 7.269], [10.099, 8.162, 10.524], [4.518, 7.212, 8.166], [3.714, 2.834, 6.127], [10.171, 1.107, 13.702], [7.933, 3.037, 19.293], [0.542, 0.401, 12.56], [7.033, 4.213, 10.477], [2.109, 0.87, 12.434], [0.756, 1.012, 9.781], [4.233, 1.88, 11.079], [3.457, 1.497, 5.198], [0.324, 9.762, 21.915], [3.828, 1.988, 22.123], [2.829, 3.958, 17.779], [1.826, 0.634, 20.0], [7.55, 3.505, 14.883], [7.327, 0.515, 23.504], [5.698, 0.403, 20.076], [7.323, 9.761, 21.917], [3.89, 5.596, 12.251], [5.312, 8.431, 20.283], [5.076, 5.761, 19.45], [5.575, 6.922, 23.935], [4.053, 4.169, 13.875], [3.826, 0.514, 23.503], [1.701, 2.126, 18.581], [7.231, 9.46, 19.763], [4.193, 7.415, 15.503], [2.075, 8.353, 22.4], [9.076, 3.106, 22.419], [9.074, 4.48, 23.889], [2.076, 1.665, 23.939], [3.944, 7.332, 19.137], [5.575, 8.352, 22.399], [0.49, 9.579, 19.641], [3.737, 10.444, 20.025], [5.864, 2.249, 15.61], [7.106, 7.31, 16.881], [3.796, 4.231, 19.684], [6.076, 2.009, 18.87], [7.324, 5.772, 23.514], [3.824, 5.772, 23.514], [7.348, 7.742, 18.734], [9.074, 6.921, 23.935], [5.574, 9.726, 23.866], [5.218, 7.808, 11.45], [2.073, 4.48, 23.888], [5.576, 3.104, 22.42], [3.716, 9.538, 15.479], [5.534, 3.308, 20.315], [6.012, 3.224, 17.28], [0.325, 5.771, 23.513], [2.272, 0.575, 17.105], [3.823, 4.512, 21.934], [0.326, 0.515, 23.503], [3.9, 9.354, 18.289], [5.48, 2.835, 13.698], [2.013, 3.39, 20.275], [0.324, 4.513, 21.933], [5.575, 4.48, 23.888], [7.326, 4.514, 21.933], [10.431, 3.248, 18.853], [0.325, 1.99, 22.124], [9.078, 9.725, 23.868], [2.074, 6.921, 23.933], [5.117, 7.236, 17.297], [3.825, 7.236, 22.118], [0.324, 7.235, 22.116], [9.075, 8.351, 22.4], [9.426, 5.854, 20.091], [9.145, 9.0, 20.274], [2.077, 3.104, 22.419], [9.076, 1.664, 23.941], [7.325, 7.235, 22.117], [7.327, 1.99, 22.125], [9.984, 4.548, 15.054], [0.448, 5.991, 17.682], [0.527, 5.128, 19.51], [5.578, 1.665, 23.942], [2.076, 9.727, 23.868], [2.523, 5.953, 19.662], [7.773, 0.638, 18.708], [3.82, 9.76, 21.915], [0.104, 0.715, 15.997], [7.971, 1.897, 13.193], [3.823, 2.817, 15.569], [3.839, 1.85, 19.01], [4.875, 5.691, 14.846], [2.293, 8.618, 20.22], [7.359, 5.347, 19.704], [7.952, 5.413, 17.109], [3.79, 10.382, 16.88], [2.511, 7.273, 16.636], [2.299, 4.65, 14.985], [1.912, 7.327, 11.456], [8.452, 4.806, 15.535], [3.615, 7.207, 12.055], [1.213, 2.63, 16.472], [0.812, 4.806, 13.046], [10.415, 0.765, 18.444], [0.639, 9.291, 12.72], [5.319, 0.754, 16.941], [0.046, 7.649, 15.537], [9.058, 2.05, 18.395], [8.854, 2.207, 16.782]]}, "structure_after_r2SCAN": {"cell_angstrom": [10.5, 10.5, 29.0], "elements": "Si O O O O Si O Si O O O O O O O O Si O O O O Si Si O Si Si Si Si O O O O O O O O O Si O O O Si Si O O O Si O Si Si Si Si O O Si O O O O O O O Si Si O O Si Si O Si O O O O O O O Hf O O O O O O Hf Hf Hf Hf Hf Hf Hf O O Hf Hf Hf Hf Hf Hf Hf Hf Hf Hf O O O O O Hf O O O Hf O O Hf O O O O O O O O O O O O O Hf O O Hf O O O O O Hf O O O O O Ca Ca O O O O Ca O V O O O V V O Ca O O O O V O", "tags": "0000011001100101111111111000100010000001101111100111010010010100111111102211121211121211122221211111122122122111212211122212221222112222111221121111111111111111111111", "positions_angstrom": [[9.438, 1.567, 7.194], [3.667, 6.087, 7.354], [10.252, 8.343, 5.574], [7.912, 2.169, 7.347], [0.241, 3.894, 8.475], [9.519, 7.613, 14.31], [7.145, 0.594, 14.615], [0.986, 3.529, 7.102], [6.335, 0.138, 7.109], [6.895, 5.627, 11.236], [6.908, 2.735, 11.213], [3.45, 8.221, 8.877], [4.907, 9.695, 5.217], [1.816, 2.222, 10.179], [9.073, 8.654, 8.073], [8.173, 9.215, 16.396], [0.526, 7.981, 11.811], [5.525, 3.953, 9.741], [-0.124, 4.806, 10.993], [2.684, 3.504, 12.406], [3.491, 7.875, 13.483], [6.337, 7.006, 10.532], [7.484, 9.538, 14.96], [10.279, 7.03, 12.951], [9.82, 4.772, 9.511], [6.342, 1.71, 7.464], [2.511, 9.424, 8.287], [1.383, 8.343, 5.777], [8.672, 8.961, 13.916], [2.467, 2.821, 7.224], [5.47, 8.047, 7.157], [5.261, 2.635, 6.648], [6.267, 8.432, 15.025], [9.355, 0.16, 6.414], [1.267, 4.969, 6.428], [10.402, 2.577, 6.338], [9.43, 6.233, 8.814], [3.481, 10.419, 5.629], [10.253, 1.352, 8.588], [1.735, 10.25, 9.42], [5.471, 6.53, 9.247], [2.72, 5.62, 6.107], [2.737, 2.171, 11.528], [8.302, 4.101, 9.508], [5.891, 1.524, 9.02], [8.348, 6.548, 14.785], [1.06, 7.424, 16.838], [7.583, 8.795, 5.828], [6.082, 9.27, 6.293], [5.525, 2.41, 10.287], [2.615, 3.649, 16.126], [9.085, 7.702, 9.362], [2.229, 6.995, 5.343], [10.38, 0.753, 11.1], [9.071, 9.065, 6.484], [2.196, 9.582, 5.058], [0.814, 8.734, 17.778], [1.453, 8.596, 7.383], [3.56, 4.339, 5.441], [7.624, 7.848, 10.074], [3.37, 10.364, 7.269], [10.148, 8.194, 10.485], [4.518, 7.212, 8.166], [3.714, 2.834, 6.127], [10.244, 1.123, 13.71], [8.136, 3.124, 19.203], [0.602, 0.443, 12.55], [7.005, 4.233, 10.416], [2.149, 0.956, 12.436], [0.779, 1.035, 9.77], [4.271, 1.836, 11.078], [3.457, 1.497, 5.198], [0.566, 9.812, 21.81], [4.07, 2.038, 22.018], [3.007, 4.018, 17.685], [2.065, 0.69, 19.911], [7.705, 3.572, 14.793], [7.569, 0.565, 23.399], [5.938, 0.486, 19.983], [7.564, 9.811, 21.812], [3.977, 5.678, 12.151], [5.537, 8.529, 20.181], [5.306, 5.839, 19.398], [5.816, 6.972, 23.83], [4.156, 4.246, 13.776], [4.068, 0.564, 23.397], [1.917, 2.184, 18.502], [7.471, 9.558, 19.667], [4.354, 7.505, 15.408], [2.317, 8.403, 22.294], [9.318, 3.156, 22.314], [9.315, 4.53, 23.784], [2.318, 1.715, 23.834], [4.183, 7.406, 19.077], [5.817, 8.402, 22.294], [0.725, 9.648, 19.55], [3.986, 10.51, 19.931], [6.0, 2.341, 15.507], [7.271, 7.391, 16.81], [4.027, 4.305, 19.592], [6.295, 2.08, 18.755], [7.566, 5.822, 23.409], [4.066, 5.822, 23.408], [7.54, 7.834, 18.64], [9.316, 6.971, 23.83], [5.816, 9.776, 23.761], [5.288, 7.88, 11.413], [2.315, 4.53, 23.783], [5.818, 3.154, 22.315], [3.909, 9.636, 15.385], [5.753, 3.361, 20.203], [6.194, 3.306, 17.169], [0.566, 5.821, 23.407], [2.45, 0.632, 17.031], [4.065, 4.562, 21.829], [0.568, 0.565, 23.398], [4.114, 9.414, 18.17], [5.617, 2.954, 13.592], [2.255, 3.448, 20.184], [0.566, 4.563, 21.828], [5.817, 4.53, 23.783], [7.567, 4.564, 21.828], [10.648, 3.322, 18.799], [0.567, 2.04, 22.019], [9.32, 9.775, 23.762], [2.316, 6.971, 23.828], [5.28, 7.266, 17.198], [4.067, 7.286, 22.013], [0.566, 7.285, 22.011], [9.317, 8.401, 22.295], [9.665, 5.94, 19.996], [9.377, 9.078, 20.16], [2.319, 3.154, 22.314], [9.318, 1.714, 23.836], [7.567, 7.285, 22.012], [7.569, 2.04, 22.02], [10.134, 4.634, 15.009], [0.651, 6.073, 17.587], [0.761, 5.208, 19.421], [5.82, 1.715, 23.837], [2.318, 9.777, 23.763], [2.751, 6.021, 19.557], [8.003, 0.724, 18.594], [4.062, 9.81, 21.81], [0.254, 0.715, 15.988], [8.109, 1.978, 13.11], [3.968, 2.892, 15.476], [4.062, 1.894, 18.889], [4.976, 5.779, 14.703], [2.535, 8.674, 20.112], [7.587, 5.445, 19.639], [8.102, 5.492, 17.059], [3.98, 10.471, 16.792], [2.634, 7.364, 16.417], [2.407, 4.686, 14.888], [1.956, 7.333, 11.386], [8.601, 4.847, 15.503], [3.673, 7.278, 11.977], [1.375, 2.666, 16.404], [0.862, 4.832, 12.992], [10.61, 0.843, 18.387], [0.745, 9.335, 12.652], [5.519, 0.831, 16.849], [0.146, 7.74, 15.46], [9.271, 2.153, 18.32], [9.085, 2.336, 16.707]]}, "run_times": ["melt and quench of 2 cells with the learned potential PET-MAD, 64 runs (166 atoms): 2,355 to 5,177 s each on 4 vCPUs (AMD EPYC, Intel Xeon).", "r²SCAN relaxation, 128 runs (166 atoms): 123 to 894 s each on 16 vCPUs (AMD EPYC, Intel Xeon).", "HSE06 single point, 4 runs (166 atoms): 862 to 1,132 s each on 16 vCPUs (Intel Xeon)."]}